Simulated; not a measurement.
{"formula": "Al2SnS4", "space_group": "Cccm", "property": "spin–orbit splittings at the band edges", "method": {"name": "r²SCAN with spin–orbit coupling", "program": "dft", "known_error": "In our tests on 11 semiconductors with no atom heavier than tellurium, r²SCAN's split-off energies were typically 5% under the measured ones (in Carrier and Wei, arXiv:cond-mat/0403409), while its gaps are usually too narrow, and its spin splittings have had only one test against measurement (Sakano et al., arXiv:1205.3005)."}, "notes": ["The bands, and so the gap, were made self-consistent with spin–orbit coupling, with no atom moved.", "The crystal has an inversion, which with time reversal keeps every level twofold, so no band's spins are split.", "Coordinates of k are in the reciprocal axes of the conventional cell.", "The remaining notes are on the crystal's structure and ground state.", "The gap in r²SCAN is typically 20 to 30% too narrow, by our tests."], "structure": {"cell": {"a": 5.939, "b": 10.338, "c": 10.358}, "sites": [["Al", "8l", 0.0013, 0.2622, 0], ["Sn", "4a", 0, 0, 0.25], ["S", "8k", 0.25, 0.25, 0.1651], ["S", "8l", 0.2312, 0.9141, 0]], "relaxed_in": "r²SCAN", "starting_structure": "a guess, made by putting other elements into another crystal's structure, and relaxing or resizing it with learned potentials"}, "values": {"r²SCAN_gap_without_the_coupling_eV": 2.26, "r²SCAN_gap_with_the_coupling_eV": 2.18, "valence_top_at": "zone-boundary point k = (0, 1, 0)", "conduction_bottom_at": "zone-boundary point k = (0, 1, 0)", "valence_spin_splitting_meV": 0, "valence_spin_splitting_coefficient_α_eV_Å": 0, "conduction_spin_splitting_meV": 0, "conduction_spin_splitting_coefficient_α_eV_Å": 0}, "ground_state": {"method": "r²SCAN", "program": "dft", "energy_above_hull_meV_per_atom": 38, "magnetic_order": "none"}, "notes_on_the_results": {"notes": ["Without the coupling, neither edge is a threefold level that lies clear of the other bands, so no split-off energy is given."]}, "run_times": {"this_property": ["r²SCAN+SOC single point with band energies (14 atoms, 32 k-points, with a search for the band edges over many further k-points): 28 s on 16 vCPUs (AMD EPYC)."]}}